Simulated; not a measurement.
{"formula": "Sr2Ir5Ge4", "space_group": "Fmmm", "property": "Bader charges", "method": {"name": "r²SCAN, with Bader's analysis of the density", "program": "our DFT code", "known_error": "In our tests on over 100 crystals, our DFT code's and VASP's mean charges of an element differed by 0.01 e in the median, and by about 0.3 e at most, in perchlorates, where our DFT code's match a calculation with all the electrons."}, "notes": ["Sites are numbered by element in the order of the structure's list, and are given only where an element's atoms differ by 0.05 e or more.", "A Bader charge is not an oxidation state: in a salt it's usually smaller, and in an alloy it also counts how the atoms share the space.", "Our own script averages the atoms' charges, and gives any maximum of the density on a bond between two like atoms of a non-metal or metalloid to those atoms.", "Electrons between the atoms, as in an electride, count as an atom's unless the density has a maximum there.", "The values leave out spin–orbit coupling."], "structure": {"cell": {"a": 5.742, "b": 10.064, "c": 14.508}, "sites": [["Sr", "8i", 0, 0, 0.374], ["Ir", "4a", 0, 0, 0], ["Ir", "8e", 0.25, 0.25, 0], ["Ir", "8f", 0.25, 0.25, 0.25], ["Ge", "16m", 0, 0.1627, 0.1279]], "relaxed_in": "r²SCAN", "starting_structure": "a calculated one from the Alexandria database"}, "values": {"mean_charges_e": {"Sr": 1.44, "Ir": -0.86, "Ge": 0.35}, "charges_of_unlike_sites_e": {"Ir1": -0.85, "Ir2": -0.79, "Ir3": -0.94}, "mean_basin_volumes_Å3": {"Sr": 17.9, "Ir": 22.4, "Ge": 15.4}}, "ground_state": {"method": "r²SCAN", "program": "our DFT code", "energy_above_hull_meV_per_atom": 67, "magnetic_order": "none"}, "run_times": {"this_property": ["Our DFT code, r²SCAN single point with Bader charges (11 atoms, 480 k-points): 14 s on 16 vCPUs (AMD EPYC)."]}}